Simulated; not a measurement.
{"subject": "A step of wet etching: the Si–H bond of Si(OSiH₃)₃–H, attacked in water by HF with HCl, with 3 further water molecules", "context": "The cluster is a free molecule that stands for one site of silicon's native oxide, with no lattice to hold it. The etchant is met in HF–HCl cleans. Clusters and etchants are crossed systematically, so this needn't be a workable etch, and one step's rate isn't a film's etch rate.", "cluster_smiles": "[SiH3]O[Si:1](O[SiH3])(O[SiH3])[H:2]", "etchant_smiles": "[FH:3].Cl", "numbered_atoms": "1 is the centre, 2 leaves it, and 3 or an atom like it attacks. Protons on N, O, S and halogens are free to move, so the names are of the starting forms.", "total_charge": 0, "method": {"search": "A learned potential (OrbMol-v2), with a correction for the solvent that we fitted to DFT, searched at random for the complexes, intermediates and saddles, with protons passing directly or by way of the other molecules. It kept only paths on which the named etchant breaks the named bond, though a water may bind the centre too, and which leave the cluster's other bonds whole. So an attack by another of the molecules, on another bond or on a capping group may be faster. Most of that search ran on a quicker network that we taught to copy the potential, which then refined the lowest. All structures are closed shells, so no path by way of radicals, or of the solid's own electrons and holes, was searched.", "structures_and_vibrations": "B3LYP-D4 in PySCF, in a C-PCM continuum of water with SMD's radii (but at least 2 Å for metals), then converged the lowest candidates, followed each saddle downhill to both its ends by relaxations in short steps, and gave the vibrations, by differences of its forces. Its basis is def2-SVP on H to F, and def2-TZVP on heavier atoms without the main groups' f functions, with diffuse functions on N, chalcogens and halogens. Every structure, vibration and energy here is from DFT or beyond. ", "energies": "Final energies are single points by PySCF, in the def2-TZVPD basis with density fitting, in SMD's continuum of water at 25 °C, with SMD18's radii for Br and I and at least 2 Å for each metal. Elements past Kr have def2's scalar-relativistic core potentials, and there is no other relativity, no spin–orbit coupling and no counterpoise correction. The second continuum is C-PCM, with 1.2 times the van der Waals radii (1.32 Å for H, and at least 2.4 Å for metals) and no surface tensions. The values in a vacuum are on the same structures. There most ions with two or more negative charges don't bind their last electrons, which only the basis holds in. CCSD(T) is a composite estimate of its basis limit in a vacuum, with ωB97M-V's solvation energy added: Hartree–Fock in quadruple zeta, MP2's correlation extrapolated from triple and quadruple zeta (both by PySCF), and Psi4's DLPNO-CCSD(T) less its local MP2 in triple zeta, with its normal cut-offs, but for a tight one on pairs and looser ones on triples. The bases are jun-cc-pV(n+d)Z for H, B to F and Al to Cl, cc-pwCVnZ for the d block, and aug-cc-pwCVnZ less its highest diffuse shell for the heavier p block, with core potentials from Cu on. The d block's outer cores and the heavier p block's d shells are correlated, and other cores are frozen. On 14 small reactions of ours, the local approximation was 0.014 eV (0.6% of their mean size) from canonical CCSD(T) on average, and at most 0.04 eV (3%), and bound every complex a little too weakly.", "charges_and_bond_orders": "Charges, Wiberg's bond orders (both in intrinsic atomic orbitals) and frontier levels are ωB97M-V's in SMD. Atoms are numbered by their lines in that point's own structure, and angles are in degrees.", "free_energies": "A free energy adds to each method's energy the zero-point and thermal terms of a rigid rotor and harmonic oscillator, with Grimme's free-rotor entropy for soft modes, at 1 mol/L. Each state is the lowest arrangement that was found for it, with no symmetry number or entropy of conformers, so values are for one bond. Changes of conformer and of hydrogen bonds, the moves of protons away from an intermediate's centre or within the reactants' and products' complexes, and a metal's uptake of water are all taken to be fast.", "barriers_and_rates": "The barrier is the largest rise in free energy along the path, from the separate reactants, their complex, or any intermediate that is reached before that rise's top. B3LYP-D4, with estimated thermal terms, judges which minima off the path are so reached. But where such a minimum seemed deep enough to raise the barrier, and its way in lay within about 30 kJ/mol of that top, ωB97M-V at 25 °C settles it for all methods. Every method's barrier is along the path that is lowest by ωB97M-V, which needn't be its own lowest. Rates are Eyring's, with no tunnelling or recrossing. The continuum is that of pure water at 25 °C at every temperature, which is a rough stand-in for a hot or concentrated bath, and its own entropy is counted in the energy. Bringing molecules together costs a gas's entropy here, so a barrier from the separate reactants probably grows too fast with temperature, by roughly 15 kJ/mol in 100 K, and these rates give no reliable activation energy."}, "known_errors": "These calculations missed their check against measurements, in every method. On 31 measured rates of molecules in water, ωB97M-V's barriers are 13 kJ/mol (17%) off on average, which is over a hundredfold in rate. It orders 49 of 53 clearly different pairs of molecules' rates rightly, but its differences are about as far off as the measured ones are large. Against 19 etch rates of Si, Ge and their compounds, each taken as one site's barrier, it's 27 kJ/mol (30%) off, and orders only 16 of 21 clear pairs rightly, so it doesn't predict selectivities. Its 22 activation energies are 30 kJ/mol (51%) too low on average. No molecule tested an oxidation, fluoride's attack on Si, or any bond of Si or Ge but Si–O, and nothing tested HfO₂, ZrO₂, a low-k film or any III–V compound but AlN. For Si–Si and Si–H bonds, ωB97M-V's barriers are 4 kJ/mol (5%) off on average against five etch rates of silicon, in baths with no oxidant. In our own tests, three new searches in place of the one, with an earlier and less thorough way of following them up, moved 102 barriers by 4 kJ/mol (6%) on average, 13 of them by over 10, and by at most 26. Converging and vibrating the structures again in a triple-zeta basis on every atom moved 21 smaller cases' barriers by 1.2 kJ/mol (1.4%) on average, and by at most 4. The forces leave out the grid's response. Adding it, on a finer grid, moved 34 structures' free energies by 0.3 kJ/mol on average (0.4% of a typical barrier), and by at most 3.", "separate_reactants": {"about": "The zero of every level is the cluster alone at 1 mol/L, and the etchant together with its waters at 1 mol/L, each in the continuum. That leaves out the coming together of Cl⁻, H₃O⁺ and HF from a dilute bath, whose free energy is +45 kJ/mol by ωB97M-V at 1 mol/L, from three waters round each.", "cluster": {"centre": "Si3", "centre's_charge": 1.69, "centre's_neighbours": [{"atoms": "Si3–H11", "group": "H, which leaves", "length_ang": 1.463, "bond_order": 0.85, "charge": -0.19}, {"atoms": "Si3–O2", "group": "O(Si)", "length_ang": 1.627, "bond_order": 0.73, "charge": -1.02, "hydrogen_bonds_accepted": 0, "angle_from_the_leaving_atom": 109}, {"atoms": "Si3–O4", "group": "O(Si)", "length_ang": 1.628, "bond_order": 0.73, "charge": -1.02, "hydrogen_bonds_accepted": 0, "angle_from_the_leaving_atom": 109}, {"atoms": "Si3–O6", "group": "O(Si)", "length_ang": 1.628, "bond_order": 0.73, "charge": -1.02, "hydrogen_bonds_accepted": 0, "angle_from_the_leaving_atom": 109}], "highest_filled_eV": -10.949, "lowest_empty_eV": 0.882}, "etchant_with_its_waters": {"molecules": "Cl⁻ + HF + H₃O⁺ + 2 H₂O", "highest_filled_eV": -9.801, "imaginary_modes_counted_as_real_per_cm": ["38i"]}}, "mechanism": "associative: the centre takes a new group, and the bond breaks afterwards", "lowest_path_found": [{"point": "the reactants' complex", "molecules": "Si₄H₁₀O₃ + HF + Cl⁻ + H₃O⁺ + 2 H₂O", "free_energy_at_25_C_kJ_per_mol": {"ωB97M-V": 36.1, "PBE0-D3(BJ)": 36.7, "r²SCAN-D4": 34.9, "LC-ωPBE-D3(BJ)": 38.6, "ωB97M-V in C-PCM": 37.9}, "energy_without_thermal_terms_by_ωB97M-V_kJ_per_mol": -34.6, "centre": "Si3", "centre's_charge": 1.69, "centre's_neighbours": [{"atoms": "Si3–H8", "group": "H, which leaves", "length_ang": 1.468, "bond_order": 0.84, "charge": -0.2}, {"atoms": "Si3–O2", "group": "O(Si)", "length_ang": 1.642, "bond_order": 0.71, "charge": -1.0, "hydrogen_bonds_accepted": 1, "angle_from_the_leaving_atom": 110}, {"atoms": "Si3–O4", "group": "O(Si)", "length_ang": 1.638, "bond_order": 0.71, "charge": -1.0, "hydrogen_bonds_accepted": 1, "angle_from_the_leaving_atom": 110}, {"atoms": "Si3–O6", "group": "O(Si)", "length_ang": 1.607, "bond_order": 0.77, "charge": -1.01, "hydrogen_bonds_accepted": 0, "angle_from_the_leaving_atom": 112}], "imaginary_modes_counted_as_real_per_cm": ["10i"]}, {"point": "saddle 1", "what": "Between the two ends of its descents, Si3–F9 forms, H23 moves from F9 to O12, H25 moves from O11 to O6 and H28 moves from O12 to O13.", "unstable_mode_per_cm": "216i", "that_mode_mostly_changes": ["F9–H23", "Si3–F9", "O12–H23"], "free_energy_at_25_C_kJ_per_mol": {"ωB97M-V": 73.0, "PBE0-D3(BJ)": 79.3, "r²SCAN-D4": 72.8, "LC-ωPBE-D3(BJ)": 76.8, "ωB97M-V in C-PCM": 78.6}, "energy_without_thermal_terms_by_ωB97M-V_kJ_per_mol": 3.3, "centre": "Si3", "centre's_charge": 1.65, "centre's_neighbours": [{"atoms": "Si3–H8", "group": "H, which leaves", "length_ang": 1.459, "bond_order": 0.84, "charge": -0.2}, {"atoms": "Si3–O2", "group": "O(Si)", "length_ang": 1.635, "bond_order": 0.73, "charge": -1.01, "hydrogen_bonds_accepted": 0, "angle_from_the_leaving_atom": 117}, {"atoms": "Si3–O4", "group": "O(Si)", "length_ang": 1.635, "bond_order": 0.72, "charge": -1.0, "hydrogen_bonds_accepted": 0, "angle_from_the_leaving_atom": 120}, {"atoms": "Si3–O6", "group": "O(Si)", "length_ang": 1.727, "bond_order": 0.57, "charge": -0.98, "hydrogen_bonds_accepted": 1, "angle_from_the_leaving_atom": 99}, {"atoms": "Si3–F9", "group": "F", "length_ang": 2.187, "bond_order": 0.2, "charge": -0.59, "hydrogen_bonds_accepted": 1, "angle_from_the_leaving_atom": 78}], "other_changing_bonds": [{"atoms": "O6–H25", "length_ang": 1.519, "bond_order": 0.18}, {"atoms": "F9–H23", "length_ang": 1.206, "bond_order": 0.35}, {"atoms": "O11–H25", "length_ang": 1.035, "bond_order": 0.64}, {"atoms": "O12–H23", "length_ang": 1.147, "bond_order": 0.48}, {"atoms": "O12–H28", "length_ang": 1.026, "bond_order": 0.65}, {"atoms": "O13–H28", "length_ang": 1.546, "bond_order": 0.18}]}, {"point": "intermediate 1", "what": "an adduct", "molecules": "Si₄H₁₁O₃F + Cl⁻ + H₃O⁺ + 2 H₂O", "free_energy_at_25_C_kJ_per_mol": {"ωB97M-V": 44.0, "PBE0-D3(BJ)": 52.3, "r²SCAN-D4": 50.3, "LC-ωPBE-D3(BJ)": 50.0, "ωB97M-V in C-PCM": 46.1}, "energy_without_thermal_terms_by_ωB97M-V_kJ_per_mol": -32.3, "centre": "Si3", "centre's_charge": 1.67, "centre's_neighbours": [{"atoms": "Si3–H8", "group": "H, which leaves", "length_ang": 1.461, "bond_order": 0.85, "charge": -0.2}, {"atoms": "Si3–O2", "group": "OH(Si)", "length_ang": 2.065, "bond_order": 0.29, "charge": -0.84, "hydrogen_bonds_accepted": 0, "angle_from_the_leaving_atom": 83}, {"atoms": "Si3–O4", "group": "O(Si)", "length_ang": 1.636, "bond_order": 0.72, "charge": -1.0, "hydrogen_bonds_accepted": 0, "angle_from_the_leaving_atom": 123}, {"atoms": "Si3–O6", "group": "O(Si)", "length_ang": 1.662, "bond_order": 0.68, "charge": -0.99, "hydrogen_bonds_accepted": 1, "angle_from_the_leaving_atom": 118}, {"atoms": "Si3–F9", "group": "F", "length_ang": 1.691, "bond_order": 0.52, "charge": -0.6, "hydrogen_bonds_accepted": 1, "angle_from_the_leaving_atom": 95}]}, {"point": "saddle 2", "what": "Between the two ends of its descents, Si3–H8 breaks and H24 moves from O4 to H8.", "unstable_mode_per_cm": "323i", "that_mode_mostly_changes": ["H8–H24", "O4–H24"], "free_energy_at_25_C_kJ_per_mol": {"ωB97M-V": 85.9, "PBE0-D3(BJ)": 97.2, "r²SCAN-D4": 90.7, "LC-ωPBE-D3(BJ)": 89.8, "ωB97M-V in C-PCM": 93.9}, "energy_without_thermal_terms_by_ωB97M-V_kJ_per_mol": 24.6, "centre": "Si3", "centre's_charge": 1.68, "centre's_neighbours": [{"atoms": "Si3–H8", "group": "H, which leaves", "length_ang": 1.528, "bond_order": 0.69, "charge": -0.31}, {"atoms": "Si3–O2", "group": "O(Si)", "length_ang": 1.681, "bond_order": 0.66, "charge": -1.02, "hydrogen_bonds_accepted": 0, "angle_from_the_leaving_atom": 93}, {"atoms": "Si3–O4", "group": "O(Si)", "length_ang": 1.679, "bond_order": 0.66, "charge": -1.02, "hydrogen_bonds_accepted": 1, "angle_from_the_leaving_atom": 90}, {"atoms": "Si3–O6", "group": "O(Si)", "length_ang": 1.715, "bond_order": 0.61, "charge": -0.98, "hydrogen_bonds_accepted": 1, "angle_from_the_leaving_atom": 90}, {"atoms": "Si3–F9", "group": "F", "length_ang": 1.736, "bond_order": 0.47, "charge": -0.62, "hydrogen_bonds_accepted": 0, "angle_from_the_leaving_atom": 178}], "other_changing_bonds": [{"atoms": "O4–H24", "length_ang": 2.159, "bond_order": 0}, {"atoms": "H8–H24", "length_ang": 1.741, "bond_order": 0}]}, {"point": "the products' complex", "molecules": "Si₄H₉O₃F + Cl⁻ + H₃O⁺ + H₂ + 2 H₂O", "free_energy_at_25_C_kJ_per_mol": {"ωB97M-V": -78.3, "PBE0-D3(BJ)": -58.3, "r²SCAN-D4": -70.1, "LC-ωPBE-D3(BJ)": -68.4, "ωB97M-V in C-PCM": -78.2}, "energy_without_thermal_terms_by_ωB97M-V_kJ_per_mol": -126.6, "centre": "Si3", "centre's_charge": 1.99, "centre's_neighbours": [{"atoms": "Si3–H8", "group": "H₂, which leaves", "length_ang": 6.374, "bond_order": 0, "charge": -0.0}, {"atoms": "Si3–O2", "group": "O(Si)", "length_ang": 1.601, "bond_order": 0.76, "charge": -1.01, "hydrogen_bonds_accepted": 0}, {"atoms": "Si3–O4", "group": "O(Si)", "length_ang": 1.602, "bond_order": 0.76, "charge": -1.01, "hydrogen_bonds_accepted": 0}, {"atoms": "Si3–O6", "group": "O(Si)", "length_ang": 1.622, "bond_order": 0.72, "charge": -1.01, "hydrogen_bonds_accepted": 1}, {"atoms": "Si3–F9", "group": "F", "length_ang": 1.611, "bond_order": 0.62, "charge": -0.58, "hydrogen_bonds_accepted": 0}], "imaginary_modes_counted_as_real_per_cm": ["52i"]}], "barrier": {"at_25_C_kJ_per_mol": {"ωB97M-V": 85.9, "PBE0-D3(BJ)": 97.2, "r²SCAN-D4": 90.7, "LC-ωPBE-D3(BJ)": 89.8, "ωB97M-V in C-PCM": 93.9}, "range_over_the_methods_kJ_per_mol": 11.3, "that_range_as_percent_of_ωB97M-V's_barrier": 13, "by_ωB97M-V_it_runs": "from the separate reactants to saddle 2", "its_parts_by_ωB97M-V_kJ_per_mol": {"energy_in_a_vacuum": 12.8, "the_continuum": 11.9, "zero_point_energy": 5.8, "thermal_enthalpy": 3.4, "minus_T_times_entropy": 52.0}, "the_same_rise_by_the_structures'_B3LYP-D4_kJ_per_mol": 111.7}, "rates": [{"celsius": 25, "barrier_by_ωB97M-V_kJ_per_mol": 85.9, "log10_of_the_rate_per_second_with_1_mol_per_L_of_etchant_with_its_parts_together": {"ωB97M-V": -2.3, "PBE0-D3(BJ)": -4.2, "r²SCAN-D4": -3.1, "LC-ωPBE-D3(BJ)": -2.9, "ωB97M-V in C-PCM": -3.7}}, {"celsius": 80, "barrier_by_ωB97M-V_kJ_per_mol": 95.4, "log10_of_the_rate_per_second_with_1_mol_per_L_of_etchant_with_its_parts_together": {"ωB97M-V": -1.2, "PBE0-D3(BJ)": -2.9, "r²SCAN-D4": -2.0, "LC-ωPBE-D3(BJ)": -1.8, "ωB97M-V in C-PCM": -2.4}}], "another_path": {"mechanism": "direct: no adduct of the new group was found to lie on the path", "points": ["the reactants' complex", {"point": "saddle 3", "what": "Between the two ends of its descents, Si3–F9 forms, Si3–H8 breaks, H24 moves from F9 to O12, H26 moves from O11 to O13 and H30 moves from O13 to H8.", "unstable_mode_per_cm": "724i", "that_mode_mostly_changes": ["O13–H30", "H8–H30"], "free_energy_at_25_C_kJ_per_mol": {"ωB97M-V": 103.1, "PBE0-D3(BJ)": 105.8, "r²SCAN-D4": 89.4, "LC-ωPBE-D3(BJ)": 108.1, "ωB97M-V in C-PCM": 110.9}, "energy_without_thermal_terms_by_ωB97M-V_kJ_per_mol": 37.1, "centre": "Si3", "centre's_charge": 1.82, "centre's_neighbours": [{"atoms": "Si3–H8", "group": "H, which leaves", "length_ang": 1.686, "bond_order": 0.37, "charge": -0.24}, {"atoms": "Si3–O2", "group": "O(Si)", "length_ang": 1.635, "bond_order": 0.71, "charge": -1.01, "hydrogen_bonds_accepted": 0, "angle_from_the_leaving_atom": 89}, {"atoms": "Si3–O4", "group": "O(Si)", "length_ang": 1.639, "bond_order": 0.71, "charge": -1.02, "hydrogen_bonds_accepted": 0, "angle_from_the_leaving_atom": 89}, {"atoms": "Si3–O6", "group": "O(Si)", "length_ang": 1.64, "bond_order": 0.71, "charge": -1.01, "hydrogen_bonds_accepted": 0, "angle_from_the_leaving_atom": 84}, {"atoms": "Si3–F9", "group": "F", "length_ang": 1.747, "bond_order": 0.45, "charge": -0.57, "hydrogen_bonds_accepted": 1, "angle_from_the_leaving_atom": 177}], "other_changing_bonds": [{"atoms": "H8–H30", "length_ang": 0.971, "bond_order": 0.41}, {"atoms": "O13–H30", "length_ang": 1.27, "bond_order": 0.38}]}, "the products' complex"], "barrier_at_25_C_kJ_per_mol": {"ωB97M-V": 103.1, "PBE0-D3(BJ)": 105.8, "r²SCAN-D4": 89.4, "LC-ωPBE-D3(BJ)": 108.1, "ωB97M-V in C-PCM": 110.9}}, "net_reaction": {"about": "That bond's reaction with the neutral reagent, between separate molecules in the continuum with no explicit water, each at 1 mol/L but for water, which is pure. Against eight measured equilibria, ωB97M-V's net reactions are 28 kJ/mol (109%) too favourable for the four in which HF replaces a borate's OH, and 6 (47%) off on average for the rest. Against the NBS tables (Wagman et al., J. Phys. Chem. Ref. Data 11, Suppl. 2, 1982), ωB97M-V in SMD hydrates a lone HF 14 kJ/mol (43%) too weakly, and a water 4 kJ/mol (16%) too strongly, which by itself makes the side with HF too high.", "smiles": "F + [SiH3]O[SiH](O[SiH3])O[SiH3] >> F[Si](O[SiH3])(O[SiH3])O[SiH3] + [H][H]", "free_energy_at_25_C_kJ_per_mol": {"ωB97M-V": -117.5, "PBE0-D3(BJ)": -108.8, "r²SCAN-D4": -126.5, "LC-ωPBE-D3(BJ)": -111.9, "CCSD(T)": -118.0, "ωB97M-V in C-PCM": -123.5}, "energy_without_thermal_terms_by_ωB97M-V_kJ_per_mol": -113.9}, "other_saddles_or_held_points": {"about": "These are the structures' own B3LYP-D4 energies, with no thermal terms, above the reactants' complex. None is on the paths above.", "list": [{"between": ["intermediate 1", "an adduct"], "is_a_saddle": true, "energy_kJ_per_mol": 62.1, "changing_bonds_ang": ["Si–O 2.35"]}, {"between": ["the products' complex", "a side reaction's product"], "is_a_saddle": true, "energy_kJ_per_mol": 94.3, "changing_bonds_ang": ["O–H 1.47", "Si–H 1.70", "H–H 0.97", "O–H 1.05", "O–H 1.26"]}, {"between": ["the products' complex", "an adduct"], "is_a_saddle": true, "energy_kJ_per_mol": 107.8, "changing_bonds_ang": ["Si–H 1.68", "Si–O 1.92", "O–H 1.06", "H–H 0.92", "O–H 1.43", "O–H 1.35"]}]}, "starts_in_the_search": 9509, "series": ["Si–H, with SiH₃ or OSiH₃ on the centre, in which what changes is the number of OSiH₃ groups on the centre", "Si(OSiH₃)₃–H with each etchant"], "structures_ang": {"the separate cluster": ["Si 1.276 -0.475 -2.249", "O 0.045 0.480 -1.705", "Si -1.075 0.769 -0.561", "O -0.399 1.595 0.669", "Si 0.950 1.862 1.581", "O -1.669 -0.642 -0.009", "Si -1.509 -1.902 1.044", "H 1.302 -1.741 -1.478", "H 2.558 0.246 -2.074", "H 1.051 -0.760 -3.684", "H -2.163 1.560 -1.137", "H 2.108 1.162 0.973", "H 0.714 1.347 2.949", "H 1.207 3.319 1.628", "H -1.102 -3.111 0.291", "H -2.815 -2.134 1.702", "H -0.480 -1.574 2.061"], "the reactants' complex": ["Si 2.441 -1.120 -2.421", "O 1.526 -0.835 -1.057", "Si 0.347 -1.545 -0.162", "O -1.111 -1.102 -0.761", "Si -1.871 -0.875 -2.229", "O 0.441 -0.982 1.341", "Si 0.732 -0.978 2.961", "H 0.493 -3.005 -0.214", "F 0.954 2.113 2.030", "Cl -0.879 2.815 -1.602", "O -2.721 0.073 1.274", "O 1.701 1.876 -0.213", "O -1.505 2.285 1.240", "H 3.795 -1.551 -2.006", "H 1.788 -2.178 -3.227", "H 2.511 0.147 -3.179", "H -2.382 -2.187 -2.694", "H -0.898 -0.347 -3.210", "H -2.992 0.058 -2.012", "H 2.087 -0.443 3.223", "H -0.296 -0.152 3.629", "H 0.649 -2.372 3.461", "H 1.333 1.986 1.037", "H -2.205 -0.485 0.656", "H -1.997 1.366 1.300", "H -2.690 -0.383 2.130", "H 0.934 2.220 -0.748", "H 1.755 0.925 -0.447", "H -1.344 2.482 0.249", "H -0.595 2.193 1.654"], "saddle 1": ["Si 1.619 1.132 -1.180", "O 0.823 0.401 0.064", "Si -0.248 -0.802 0.345", "O 0.395 -2.246 0.760", "Si 1.276 -2.959 1.959", "O -0.671 -1.215 -1.278", "Si -0.244 -2.578 -2.143", "H -1.571 -0.420 0.826", "F 0.163 -0.314 2.437", "Cl -2.900 2.549 -0.584", "O -2.154 0.489 -2.470", "O 0.481 1.985 2.821", "O -0.221 3.391 0.786", "H 2.591 2.083 -0.598", "H 0.668 1.854 -2.056", "H 2.342 0.116 -1.985", "H 1.675 -4.290 1.441", "H 2.494 -2.175 2.267", "H 0.463 -3.145 3.183", "H -0.886 -3.784 -1.573", "H -0.741 -2.351 -3.519", "H 1.226 -2.745 -2.162", "H 0.316 0.866 2.633", "H -2.407 1.246 -1.790", "H -1.556 -0.208 -1.993", "H -1.622 0.898 -3.179", "H -0.052 2.260 3.587", "H 0.168 2.541 2.018", "H -0.364 4.319 1.028", "H -1.064 3.104 0.354"], "intermediate 1": ["Si 0.225 3.336 -0.654", "O -0.346 1.844 -0.113", "Si 0.801 0.162 0.232", "O 1.959 1.042 -0.516", "Si 3.502 0.931 -1.093", "O -0.258 -0.647 -0.763", "Si -0.984 -0.258 -2.217", "H 0.409 0.384 1.621", "F 1.761 -1.187 0.572", "Cl -2.910 1.647 1.311", "O 0.687 -3.411 1.865", "O -2.936 -1.339 2.126", "O -1.416 -2.665 0.619", "H -0.933 4.256 -0.581", "H 1.313 3.819 0.221", "H 0.686 3.202 -2.049", "H 3.825 2.235 -1.714", "H 4.444 0.654 0.017", "H 3.590 -0.148 -2.104", "H -2.279 0.414 -1.983", "H -0.083 0.612 -3.004", "H -1.205 -1.542 -2.919", "H 1.256 -2.678 1.554", "H -1.245 1.810 0.362", "H 0.643 -3.312 2.830", "H -1.004 -1.982 0.021", "H -2.940 -0.383 1.855", "H -3.861 -1.628 2.072", "H -2.067 -2.135 1.249", "H -0.634 -3.030 1.183"], "saddle 2": ["Si 1.452 0.193 -3.339", "O 1.452 1.138 -1.989", "Si 0.637 0.916 -0.536", "O -0.886 1.579 -0.291", "Si -1.487 2.956 0.380", "O 1.398 0.058 0.740", "Si 2.584 0.572 1.794", "H -0.006 -0.385 -1.010", "F 1.378 2.365 0.068", "Cl -2.898 -0.878 -1.165", "O 0.017 -1.998 1.472", "O -2.182 -0.920 2.277", "O -0.507 -3.483 -0.565", "H 1.984 -1.163 -3.050", "H 2.324 0.853 -4.338", "H 0.085 0.055 -3.903", "H -2.966 2.849 0.340", "H -1.056 3.101 1.793", "H -1.075 4.162 -0.380", "H 2.082 1.601 2.732", "H 3.767 1.076 1.061", "H 2.970 -0.633 2.568", "H 0.599 -1.227 1.147", "H -1.743 -0.275 -0.989", "H -2.790 -0.841 1.523", "H -0.198 -2.596 0.668", "H -2.026 -0.006 2.567", "H -0.860 -1.581 1.797", "H -0.791 -4.379 -0.316", "H -1.258 -3.110 -1.056"], "the products' complex": ["Si 1.904 0.447 -2.657", "O 2.079 0.972 -1.101", "Si 1.582 1.666 0.254", "O 0.601 2.916 0.058", "Si -0.663 3.734 -0.622", "O 1.013 0.576 1.312", "Si -0.302 0.306 2.304", "H -4.059 -1.170 1.132", "F 2.914 2.262 0.936", "Cl -1.328 0.306 -1.164", "O 1.938 -2.062 0.547", "O -0.264 -2.381 -0.734", "O -1.980 -3.599 0.762", "H 1.004 1.346 -3.410", "H 1.408 -0.944 -2.675", "H 3.257 0.488 -3.262", "H -1.930 3.359 0.039", "H -0.397 5.174 -0.389", "H -0.724 3.477 -2.076", "H 0.200 0.329 3.699", "H -0.855 -1.027 2.001", "H -1.309 1.370 2.119", "H 1.851 -1.143 0.870", "H -3.488 -0.887 0.713", "H -0.636 -1.433 -0.890", "H 2.713 -2.056 -0.038", "H -0.920 -2.868 -0.119", "H 0.631 -2.282 -0.240", "H -2.648 -2.949 1.040", "H -1.592 -3.926 1.591"], "saddle 3": ["Si 1.816 -1.960 0.975", "O 0.778 -1.241 -0.081", "Si -0.737 -0.665 -0.300", "O -1.106 0.873 0.130", "Si -1.185 2.393 -0.502", "O -1.943 -1.677 -0.758", "Si -2.664 -2.178 -2.159", "H -1.130 -1.172 1.259", "F -0.356 -0.213 -1.944", "Cl 3.205 1.447 0.119", "O 1.183 1.843 2.494", "O 2.044 0.584 -2.359", "O -0.753 0.175 3.007", "H 1.269 -3.281 1.376", "H 3.108 -2.156 0.283", "H 2.002 -1.135 2.190", "H -2.280 2.475 -1.498", "H 0.096 2.767 -1.146", "H -1.465 3.320 0.619", "H -3.744 -3.116 -1.778", "H -3.242 -1.023 -2.887", "H -1.686 -2.874 -3.029", "H 2.007 1.347 -2.966", "H 1.100 0.260 -2.219", "H 0.865 2.755 2.407", "H 0.006 0.815 2.790", "H 1.754 1.691 1.704", "H 2.442 0.916 -1.433", "H -0.429 -0.408 3.714", "H -0.957 -0.559 1.992"]}, "run_times": ["search by a learned potential (OrbMol-v2) plus a model of solvation (30 atoms): 681 s on 32 vCPUs (AMD EPYC).", "convergence of saddles, with the descents to their ends, by B3LYP-D4 in C-PCM water, in PySCF, 5 runs (30 atoms): 602 to 1,918 s each on 16 vCPUs (AMD EPYC, Intel Xeon).", "relaxation of the lowest candidates by B3LYP-D4 in C-PCM water, in PySCF, 3 runs (30 atoms): 492 to 699 s each on 16 vCPUs (AMD EPYC, Intel Xeon).", "vibrations by B3LYP-D4 in C-PCM water, in PySCF, 6 runs (30 atoms): 613 to 807 s each on 32 vCPUs (AMD EPYC).", "search by a learned potential (OrbMol-v2) plus a model of solvation, 3 runs (13 to 17 atoms): 192 to 255 s each on 16 vCPUs (AMD EPYC, Intel Xeon).", "relaxation of the lowest candidates by B3LYP-D4 in C-PCM water, in PySCF, 2 runs (17 atoms): 175 to 213 s each on 8 vCPUs (AMD EPYC).", "vibrations by B3LYP-D4 in C-PCM water, in PySCF, 2 runs (17 atoms): 191 to 227 s each on 16 vCPUs (AMD EPYC).", "relaxation of the lowest candidates by B3LYP-D4 in C-PCM water, in PySCF, 3 runs (2 to 13 atoms): 12 to 258 s each on 4 vCPUs (AMD EPYC).", "vibrations by B3LYP-D4 in C-PCM water, in PySCF, 3 runs (2 to 13 atoms): 4 to 166 s each on 4 vCPUs (AMD EPYC).", "search by a learned potential (OrbMol-v2) plus a model of solvation, 2 runs (2 atoms): 11 to 13 s each on 4 vCPUs (AMD EPYC).", "def2-TZVPD single points in PySCF, in four functionals in SMD water, and in ωB97M-V also in C-PCM and a vacuum, 6 runs (30 atoms): 615 to 760 s each on 8 vCPUs (Intel Xeon).", "def2-TZVPD single points in PySCF, in four functionals in SMD water, and in ωB97M-V also in C-PCM and a vacuum, 5 runs (2 to 17 atoms): 5 to 277 s each on 4 vCPUs (AMD EPYC)."]}